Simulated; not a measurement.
{"formula": "YMnO3", "space_group": "P2_1/c", "property": "orbital make-up of the electronic states", "method": {"name": "r²SCAN+U (U = 1.7 eV on Mn), with Löwdin's projections of the states", "program": "our DFT code", "known_error": "In our tests on eleven compounds of Cr to Ni, VASP's U, which acts on other orbitals than our DFT code's, gave the d states 1 to 9 points more of the valence edge, in one made the lowest empty state another band's, and moved the d states' centre up by up to 0.4 eV and the anion's p down by up to 0.6 in the five where those were compared, while another choice of orbitals often changes a share by 10 to 60% of itself."}, "notes": ["Our DFT code projects the states on free atoms' orbitals, made orthogonal by Löwdin's method, and our own script averages over energy, so counts and shares are approximate.", "A shell's centre is the mean energy of the middle 80% of its filled states, over all its element's atoms, and its marks are the means around their 10% and 90% points. Its count includes its share of the bonds, so a formally empty shell has one too.", "What a shell has below the lowest energy that is counted, as in the 2s bands of N, O and F, is left out, so its count can be short.", "Energies are from the valence-band top, and states are counted down to −12 eV. A shell may have gaps between its marks, so its centre is a mean and needn't be a level. Weight in a distant band can pull a mark far out, and the centre too.", "The U lowers the filled states of the shell that it acts on and raises the empty ones, so these figures depend on its size.", "The shares of the highest filled and the lowest empty state are means over any states that are degenerate with them. Those within 0.3 eV can differ, since a flatter band nearby can outweigh that state.", "The rest of the states lies in shells that aren't named, such as most elements' outer s, or in no orbital, as between the atoms. Most metals' empty p shells aren't projected on, so their neighbours' counts and shares take in part of that weight.", "The d shell of Y is wide enough to take in part of the neighbours' states, so its weight in the filled states can be too high.", "The remaining notes are on the crystal's structure and ground state.", "In our tests on oxides, the gap in r²SCAN with a U missed measured ones by 0.5 eV on average, and was about as often too wide as too narrow.", "r²SCAN+U can choose the wrong magnetic order, or give one to a crystal that really has none."], "caution": "The crystal's structure or ground state is in some doubt; see the notes after the results.", "structure": {"cell": {"a": 5.607, "b": 6.613, "c": 6.83, "beta": 91.38}, "sites": [["Y", "4e", 0.153, 0.1563, 0.331], ["Mn", "4e", 0.388, 0.6989, 0.4319], ["O", "4e", 0.0846, 0.6698, 0.879], ["O", "4e", 0.2923, 0.0984, 0.0247], ["O", "4e", 0.4327, 0.6353, 0.1616]], "relaxed_in": "r²SCAN+U (U = 1.7 eV on Mn)", "starting_structure": "a calculated one from the Alexandria database"}, "values": {"filled_shells": {"Y 4d": {"electrons_per_atom": 1.2, "centre_eV": -3.34, "lower_mark_eV": -4.9, "upper_mark_eV": -1.4}, "Mn 3d": {"electrons_per_atom": 4.9, "centre_eV": -3.32, "lower_mark_eV": -5.2, "upper_mark_eV": -0.8}, "O 2p": {"electrons_per_atom": 5.0, "centre_eV": -2.85, "lower_mark_eV": -4.8, "upper_mark_eV": -1.0}}, "shares_within_0.3_eV_of_the_valence_band_top_percent": {"O 2p": 56, "Mn 3d": 36, "Y 4d": 3, "the rest": 4}, "shares_within_0.3_eV_of_the_conduction_band_bottom_percent": {"Mn 3d": 54, "O 2p": 33, "Y 4d": 5, "the rest": 8}, "shares_of_the_highest_filled_state_percent": {"O 2p": 57, "Mn 3d": 36, "Y 4d": 3, "the rest": 4}, "shares_of_the_lowest_empty_state_percent": {"Mn 3d": 55, "O 2p": 30, "Y 4d": 6, "the rest": 9}}, "ground_state": {"method": "r²SCAN+U", "program": "our DFT code", "energy_above_hull_meV_per_atom": 88, "magnetic_order": "antiferromagnetic"}, "notes_on_the_results": {"notes": ["The remaining notes are on the crystal's structure and ground state.", "The crystal lies 88 meV per atom above another structure of this formula, a measured one (COD 2011820) in space group P6_3cm.", "The electrons with a U may settle in several states, and this is the lowest that a search found in this cell."]}, "run_times": {"this_property": ["Our DFT code, r²SCAN+U single point with density of states (40 atoms, 48 k-points, 360-point k-mesh for the density of states, spin-polarised): 11 min on 16 vCPUs (Intel Xeon)."]}}